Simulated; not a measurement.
{"formula": "HfPd3Al2", "space_group": "P-3m1", "property": "electric field gradients and quadrupole couplings", "method": {"name": "r²SCAN", "program": "our DFT code", "known_error": "In our tests on 74 crystals, 83 quadrupole couplings of various elements lay typically 10% from the measured ones, and within 25% four times in five, though small ones can be far off."}, "notes": ["The gradients are for atoms at rest. Vzz is the tensor's principal value of largest size. A coupling is the size of eQVzz/h, for the isotope's tabulated quadrupole moment Q (Stone, IAEA, INDC(NDS)-0833, 2021). A site's number counts its element's sites in the structure's order.", "Spin–orbit coupling is left out, which can move the gradients at and beside Hf. In our tests it moved some heavy elements' by next to nothing, and Bi's in Bi₂Se₃ by over half."], "caution": "Some of these results are doubtful; see the notes after them.", "values": {"sites": {"Hf": {"Vzz_1e21_V_per_m2": -2.4, "asymmetry": 0.0, "isotope": "177Hf", "quadrupole_coupling_size_MHz": 196, "highest_NQR_line_MHz": 42.0}, "Pd1": {"Vzz_1e21_V_per_m2": 1.34, "asymmetry": 0.0, "isotope": "105Pd", "quadrupole_coupling_size_MHz": 21.3, "highest_NQR_line_MHz": 6.39}, "Pd2": {"Vzz_1e21_V_per_m2": 3.72, "asymmetry": 0.0, "isotope": "105Pd", "quadrupole_coupling_size_MHz": 59.4, "highest_NQR_line_MHz": 17.8}, "Pd3": {"Vzz_1e21_V_per_m2": 0.85, "asymmetry": 0.0, "isotope": "105Pd", "quadrupole_coupling_size_MHz": 13.6, "highest_NQR_line_MHz": 4.07}, "Al1": {"Vzz_1e21_V_per_m2": 0.97, "asymmetry": 0.0, "Vzz_axis": "along c (towards a neighbouring Pd)", "isotope": "27Al", "quadrupole_coupling_size_MHz": 3.46, "highest_NQR_line_MHz": 1.04}, "Al2": {"Vzz_1e21_V_per_m2": -0.76, "asymmetry": 0.0, "Vzz_axis": "along c (towards a neighbouring Pd)", "isotope": "27Al", "quadrupole_coupling_size_MHz": 2.69, "highest_NQR_line_MHz": 0.808}, "Al3": {"Vzz_1e21_V_per_m2": 0.01}}}, "structure": {"cell": {"a": 4.45, "c": 10.939}, "sites": [["Hf", "2d", "1/3", "2/3", 0.1702], ["Pd", "2c", 0, 0, 0.2662], ["Pd", "2d", "1/3", "2/3", 0.423], ["Pd", "2d", "1/3", "2/3", 0.9168], ["Al", "1a", 0, 0, 0], ["Al", "1b", 0, 0, 0.5], ["Al", "2d", "1/3", "2/3", 0.6628]], "relaxed_in": "r²SCAN", "starting_structure": "a calculated one from the Alexandria database"}, "ground_state": {"method": "r²SCAN", "program": "our DFT code", "energy_above_hull_meV_per_atom": 35, "magnetic_order": "none"}, "notes_on_the_results": {"notes": ["At Al3, a coarser mesh of k-points changes the gradient by 285%.", "By Löwdin's projections, Al1's p orbital along the axis of Vzz holds 0.84 electrons, and the two across it 0.87 each on average; Al2's p orbital along the axis of Vzz holds 0.75 electrons, and the two across it 0.75 each on average; Al3's p orbital along the axis of Vzz holds 0.81 electrons, and the two across it 0.81 each on average. These counts move charge from anions to cations, so they compare only between sites with like neighbours, and to about 0.03 electron. In our tests an imbalance of under 0.2 electron followed the gradient poorly.", "The gradient at Pd1, Pd2 and Pd3 is what is left of large parts that cancel. In our repeats of gradients over 0.3 × 10²¹ V/m² that passed our other checks, our DFT code's and VASP's sizes differed by over a quarter at 3 of 36 sites of Pd and 12 of 55 of Pt.", "At Hf, Pd1, Pd2 and Pd3, a coarser mesh of k-points may change the gradient by up to a quarter, or by 0.04 × 10²¹ V/m² where it is small.", "At Al3 the asymmetry comes out as 0.00, with Vzz along c (towards a neighbouring Pd), and 27Al's coupling and highest NQR line as 0.031 and 0.009 MHz. Only Vzz is given as a value, and it shows only that the gradient is near zero, since in a metal so small a one may be mostly the k-mesh's noise."]}, "run_times": {"this_property": ["Our DFT code, r²SCAN single point with electric field gradients (12 atoms, 1,125 k-points): 14 s on 16 vCPUs (Intel Xeon).", "Our DFT code, r²SCAN single point with electric field gradients (12 atoms, 605 k-points): 37 s on 4 vCPUs (Intel Xeon).", "Our DFT code, r²SCAN single point (12 atoms, 605 k-points): 43 s on 4 vCPUs (Intel Xeon).", "Together these used 9.1 vCPU-minutes."]}}